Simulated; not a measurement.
{"material": "amorphous Zn₆₃Hf₂₈Ga₉ oxide", "family": "amorphous oxide semiconductors", "design": {"base": "Zn", "second": "Hf", "second_percent": 28, "third": "Ga", "third_percent": 9, "fourth": null, "fourth_percent": 0}, "nominal_atomic_percent": {"Ga": 3.87, "Hf": 12.04, "O": 56.99, "Zn": 27.1}, "method": "One cell of this glass, which learned potentials quenched from the melt and DFT then relaxed. One cell's values scatter about the glass's. Springs kept the hot anions from pairing. So fast a quench leaves more disorder than a real glass has, and the composition may really crystallise or unmix. VASP then calculated the cells in r²SCAN+rVV10 at one k-point, without spin. A cell counts as relaxed if no force is over 0.15 eV/Å. A learned potential proposes how the ions follow a strain or a field, and directions in which it slides are pinned. That can leave one cell's modulus a fifth too high. The moduli are Voigt's averages, an upper bound. Neighbours are counted within 1.32 times the cation's usual distance to its three nearest anions, and their means are over the cations. The mean bond length averages each kind of bond's median. The formation energy is from the elements' crystals and molecules, whose runs had their own cutoff and k-meshes, with no correction. The electrons' responses are plain r²SCAN's. The spectrum is of independent electrons on a finer mesh, with the empty bands raised by HSE06's shift. Tauc's line is fitted where α is 30,000 to 200,000 per cm, and no gap is given where it ends well below the cells' lowest transitions. The index is at 633 nm, from ε∞ in a finite field, with that spectrum's dispersion.", "check_against_measurements": {"summary": "Against measurements on dense films and bulk glasses of oxides and oxynitrides, this method's mean error, and its root-mean-square error in a change, were: density 1% low and 5% (45 cases); Young's modulus 18% low and 21% (29 cases); index 1% high and 3% (34 cases); dielectric constant κ 3% low and 37% (76 cases); Tauc gap 13% low and 23% (31 cases, and 1 with no value). Over amorphous materials of all sorts, they were 1% high and 2% for 50 bond lengths, and 1% high and 13% for 53 coordination numbers. No formation energy or thermal conductivity was compared.", "properties": {"density": {"bar": "met", "least_change_taken_as_resolved": "12%"}, "Young's modulus": {"bar": "missed, with an error in a change of 21% (23% among films), against a bar of 11% and 64% for predicting no change", "least_change_taken_as_resolved": "26%"}, "refractive index": {"bar": "missed, with an error in a change of 4.1% among films, against a bar of 3.5% and 19% for predicting no change", "least_change_taken_as_resolved": "7%"}, "dielectric constant κ": {"bar": "missed, with an error in a change of 37% (45% among films), against a bar of 15% and 90% for predicting no change", "least_change_taken_as_resolved": "57%"}, "mean bond length": {"bar": "missed, with an error in a change of 2.7% among films, against a bar of 2% and 22% for predicting no change", "least_change_taken_as_resolved": "4%"}, "mean coordination number": {"bar": "missed, with an error in a change of 13% (15% among films), against a bar of 10% and 69% for predicting no change", "least_change_taken_as_resolved": "17%"}}}, "atoms_in_the_cell": {"Ga": 4, "Hf": 12, "O": 57, "Zn": 27}, "density_g_per_cm3": 6.877, "youngs_modulus_gpa": 103.372, "mean_coordination": 4.767, "mean_bond_length_angstrom": 2.011, "formation_energy_ev_per_atom": -2.341, "bulk_modulus_gpa": 104.986, "shear_modulus_gpa": 38.69, "failures": [], "structure_from_the_learned_potential": {"cubic_cell_side_angstrom": 10.763, "positions_angstrom": {"Ga": [[4.332, 3.903, 6.687], [6.783, 5.633, 6.556], [6.144, 1.28, 0.17], [6.105, 3.172, 3.832]], "Hf": [[8.678, 2.59, 9.903], [6.673, 0.149, 5.382], [3.717, 6.96, 2.179], [1.456, 9.565, 2.222], [3.91, 3.751, 0.837], [1.317, 9.702, 9.173], [9.04, 4.491, 3.783], [0.613, 1.352, 4.147], [4.562, 8.472, 4.92], [8.995, 8.403, 3.541], [1.043, 4.247, 9.964], [1.009, 4.175, 6.073]], "O": [[6.923, 1.501, 3.782], [7.498, 2.306, 0.929], [2.89, 4.923, 6.583], [0.701, 0.751, 2.157], [4.894, 7.752, 0.732], [3.182, 10.302, 1.519], [8.586, 10.144, 2.292], [2.087, 7.424, 1.043], [9.66, 0.936, 5.189], [8.247, 6.528, 7.406], [1.034, 10.099, 4.178], [9.753, 2.603, 3.126], [10.124, 8.42, 5.351], [1.486, 7.821, 8.634], [7.421, 7.732, 2.325], [5.871, 7.277, 6.222], [0.739, 3.835, 8.077], [1.283, 3.521, 4.078], [9.274, 0.53, 10.384], [6.018, 10.328, 0.703], [1.946, 3.283, 0.892], [8.367, 7.991, 10.287], [4.751, 2.636, 2.416], [2.988, 8.324, 6.186], [5.235, 10.092, 3.781], [3.443, 10.017, 9.179], [0.805, 6.205, 5.994], [4.113, 7.147, 8.637], [2.982, 4.949, 9.971], [3.433, 5.028, 2.402], [7.216, 4.395, 2.708], [10.739, 10.314, 7.869], [5.737, 4.544, 7.715], [8.136, 4.539, 9.904], [7.551, 9.222, 4.745], [4.628, 3.349, 4.978], [9.748, 4.031, 5.639], [5.438, 4.977, 0.257], [2.841, 1.329, 4.09], [0.017, 5.89, 10.264], [7.909, 10.094, 7.088], [1.518, 1.162, 9.436], [4.542, 2.109, 10.496], [5.098, 10.022, 6.364], [6.957, 1.443, 9.271], [0.555, 9.606, 0.215], [8.716, 6.483, 4.297], [10.265, 5.208, 2.395], [4.071, 2.153, 7.486], [5.094, 6.985, 3.686], [10.389, 3.009, 0.057], [9.308, 2.065, 8.064], [10.619, 8.194, 2.384], [2.845, 8.244, 3.518], [7.076, 4.581, 5.082], [6.943, 1.9, 6.327], [1.333, 1.978, 6.169]], "Zn": [[3.172, 3.42, 3.676], [0.388, 1.138, 0.317], [0.453, 1.662, 7.861], [4.266, 8.872, 7.79], [6.765, 7.76, 0.453], [6.62, 9.657, 2.451], [2.632, 6.993, 9.992], [0.476, 3.548, 2.107], [4.104, 0.688, 2.776], [9.73, 6.625, 6.135], [9.256, 9.501, 0.489], [6.803, 6.233, 3.539], [3.254, 1.406, 5.903], [8.654, 0.09, 8.625], [9.819, 10.098, 6.188], [8.942, 6.292, 9.503], [1.328, 8.353, 5.099], [8.796, 2.402, 6.202], [7.429, 8.306, 6.771], [4.295, 9.551, 0.167], [0.213, 6.638, 1.297], [8.435, 1.322, 2.493], [4.955, 5.574, 9.269], [2.395, 6.731, 7.243], [6.007, 2.22, 7.897], [7.147, 4.345, 0.802], [3.409, 1.299, 9.193]]}}, "structure_relaxed_by_dft": {"cubic_cell_side_angstrom": 10.717, "positions_angstrom": {"Ga": [[4.292, 3.83, 6.655], [6.717, 5.624, 6.522], [6.131, 1.247, 0.184], [6.094, 3.164, 3.804]], "Hf": [[8.638, 2.575, 9.872], [6.611, 0.194, 5.374], [3.715, 6.885, 2.157], [1.469, 9.508, 2.252], [3.901, 3.717, 0.816], [1.285, 9.661, 9.163], [8.999, 4.469, 3.756], [0.631, 1.33, 4.165], [4.521, 8.457, 4.855], [8.956, 8.39, 3.56], [1.031, 4.234, 9.915], [1.047, 4.148, 6.029]], "O": [[6.922, 1.493, 3.774], [7.467, 2.303, 0.938], [2.889, 4.916, 6.555], [0.713, 0.736, 2.184], [4.877, 7.693, 0.72], [3.15, 10.277, 1.459], [8.577, 10.096, 2.302], [2.086, 7.389, 1.044], [9.62, 0.959, 5.205], [8.2, 6.496, 7.372], [1.015, 10.013, 4.222], [9.728, 2.591, 3.148], [9.986, 8.372, 5.402], [1.478, 7.791, 8.585], [7.416, 7.706, 2.294], [5.817, 7.299, 6.211], [0.745, 3.824, 8.031], [1.277, 3.496, 4.056], [9.252, 0.552, 10.361], [6.016, 10.229, 0.678], [1.947, 3.227, 0.864], [8.335, 8.001, 10.19], [4.762, 2.604, 2.376], [2.974, 8.289, 6.144], [5.201, 10.075, 3.738], [3.405, 9.965, 9.129], [0.836, 6.208, 5.871], [4.114, 7.147, 8.605], [2.967, 4.929, 9.924], [3.415, 4.956, 2.399], [7.189, 4.392, 2.684], [10.629, 10.256, 7.885], [5.702, 4.507, 7.69], [8.089, 4.529, 9.831], [7.447, 9.188, 4.718], [4.622, 3.335, 4.939], [9.726, 4.08, 5.638], [5.406, 4.976, 0.266], [2.841, 1.295, 4.077], [0.012, 5.885, 10.203], [7.789, 10.084, 7.056], [1.498, 1.144, 9.398], [4.544, 2.093, 10.43], [4.888, 10.167, 6.278], [6.948, 1.392, 9.234], [0.546, 9.534, 0.259], [8.673, 6.458, 4.262], [10.218, 5.196, 2.373], [4.067, 2.124, 7.468], [5.068, 6.93, 3.678], [10.337, 3.019, 0.083], [9.266, 2.077, 8.035], [10.611, 8.14, 2.458], [2.869, 8.223, 3.473], [7.069, 4.551, 5.062], [6.891, 1.938, 6.311], [1.399, 1.957, 6.152]], "Zn": [[3.166, 3.355, 3.665], [0.422, 1.158, 0.349], [0.449, 1.656, 7.811], [4.229, 8.868, 7.718], [6.748, 7.751, 0.43], [6.601, 9.616, 2.452], [2.626, 6.973, 9.95], [0.488, 3.541, 2.1], [4.083, 0.695, 2.717], [9.685, 6.508, 6.101], [9.219, 9.477, 0.489], [6.789, 6.219, 3.494], [3.35, 1.146, 5.899], [8.599, 0.086, 8.597], [9.757, 10.073, 6.186], [8.905, 6.286, 9.432], [1.257, 8.225, 5.111], [8.744, 2.452, 6.19], [7.443, 8.268, 6.713], [4.271, 9.475, 0.143], [0.202, 6.637, 1.287], [8.433, 1.315, 2.478], [4.945, 5.572, 9.229], [2.43, 6.704, 7.222], [6.006, 2.287, 7.917], [7.124, 4.344, 0.782], [3.386, 1.285, 9.147]]}}, "run_times": ["melt and quench on the learned potential PET-MAD-S 1.6 (with VASP's single points, to correct its pressure), 6 runs (100 atoms): 2,419 to 3,456 s each on 16 vCPUs (AMD EPYC).", "r²SCAN+rVV10 relaxation in VASP, 6 runs (100 atoms): 616 to 1,763 s each on 16 vCPUs (AMD EPYC, Intel Xeon).", "r²SCAN response to a field in VASP, 4 runs (100 atoms): 1,325 to 2,219 s each on 16 vCPUs (AMD EPYC, Intel Xeon).", "r²SCAN+rVV10 force constants in VASP, 4 runs (100 atoms): 1,060 to 1,838 s each on 16 vCPUs (AMD EPYC, Intel Xeon).", "r²SCAN+rVV10 elastic constants in VASP, 6 runs (100 atoms): 1,846 to 2,627 s each on 16 vCPUs (AMD EPYC, Intel Xeon).", "HSE06 levels in VASP, 4 runs (100 atoms): 265 to 384 s each on 16 vCPUs (AMD EPYC, Intel Xeon).", "r²SCAN optical spectrum in VASP, 4 runs (100 atoms): 1,274 to 1,838 s each on 16 vCPUs (AMD EPYC, Intel Xeon)."]}